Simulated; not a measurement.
{"series": "Core levels of the products of the adsorption of the chlorosilanes on Ge(100)-(2×1), with one OH and one H on each dimer, and every OH on the same side of the row", "what_changes": "the number of Cl", "about": "These values are gathered from the members' own records, and the series may have further members that aren't given here. A pair of members is compared in the methods that have both. The methods disagree on it if two put it in opposite orders, each by more than any stated margin, and it's otherwise too close to tell if one is within that margin. Signs are counted likewise. A percentage is null where the mean size is within the margin. Agreement between methods doesn't show that they're right.", "quantities": [{"quantity": "Si 2p3/2 binding energy from the clean face's vacuum level, in eV", "methods_and_checks": ["Plane-wave PAW DFT in VASP 6.6.1, as the difference of total energies with and without a core hole, corrected on a surface for the hole's periodic images. Each functional takes the same structure, which r²SCAN+rVV10 in our DFT code relaxed, mostly from a learned potential's proposal. Each element's binding energies are tied to one measured line, so the functionals' agreement on their size shows little, and it's their changes between members that test them. The runs have a frozen core, and on our test molecules r²SCAN's 2p shifts of Al, Si, P and S were on average 6 to 7% larger than all-electron PySCF's, by up to 0.6 eV, and some metals' were off by as large a share or more. A small shift whose initial- and final-state parts nearly cancel can be off by a larger one. A member with unlike atoms of an element gives the sort that its note names. Unless the quantity names an element, that atom can be of another element from one member to the next, as the one that binds comes first. Outside metals each face has its own zero, its vacuum level, so a change of binding energy between faces includes that of their potentials, and spectra wouldn't show it as it stands. Members can differ in their site and coverage, and their own records have the known errors."], "members": [{"member": "SiH2Cl2", "note": "2p3/2 of Si in Cl2HSi, bonded to H and 2 Cl, and to O of the surface; its sort is unchecked against measurements", "r²SCAN": 107.67, "HSE06": 107.76, "PBEsol": 107.47}, {"member": "SiHCl3", "note": "2p3/2 of Si in Cl3Si, bonded to 3 Cl, and to O of the surface; its sort is unchecked against measurements", "r²SCAN": 108.31, "HSE06": 108.41, "PBEsol": 108.05}], "agreement": {"margin": 0.1, "all methods": {"on_each_member's_sign": {"agree": 2, "disagree": 0}, "on_each_pair's_order": {"agree": 1, "disagree": 0}}, "HSE06 against r²SCAN": {"on_each_member's_sign": {"agree": 2, "disagree": 0}, "on_each_pair's_order": {"agree": 1, "disagree": 0}, "mean_difference": 0.095, "mean_absolute_difference_as_percent_of_the_mean_size": 0.1, "mean_absolute_difference_in_changes_between_members_as_percent_of_their_mean_size": 1.6}, "PBEsol against r²SCAN": {"on_each_member's_sign": {"agree": 2, "disagree": 0}, "on_each_pair's_order": {"agree": 1, "disagree": 0}, "mean_difference": -0.23, "mean_absolute_difference_as_percent_of_the_mean_size": 0.2, "mean_absolute_difference_in_changes_between_members_as_percent_of_their_mean_size": 9.4}}}, {"quantity": "shift of the named atom's line from the free molecule's, in eV", "methods_and_checks": ["Plane-wave PAW DFT in VASP 6.6.1, as the difference of total energies with and without a core hole, corrected on a surface for the hole's periodic images. Each functional takes the same structure, which r²SCAN+rVV10 in our DFT code relaxed, mostly from a learned potential's proposal. Each element's binding energies are tied to one measured line, so the functionals' agreement on their size shows little, and it's their changes between members that test them. The runs have a frozen core, and on our test molecules r²SCAN's 2p shifts of Al, Si, P and S were on average 6 to 7% larger than all-electron PySCF's, by up to 0.6 eV, and some metals' were off by as large a share or more. A small shift whose initial- and final-state parts nearly cancel can be off by a larger one. A member with unlike atoms of an element gives the sort that its note names. Unless the quantity names an element, that atom can be of another element from one member to the next, as the one that binds comes first. Outside metals each face has its own zero, its vacuum level, so a change of binding energy between faces includes that of their potentials, and spectra wouldn't show it as it stands. Members can differ in their site and coverage, and their own records have the known errors."], "members": [{"member": "SiH2Cl2", "note": "2p3/2 of Si in Cl2HSi, bonded to H and 2 Cl, and to O of the surface; counted from free SiH2Cl2's Si bonded to 2 H and 2 Cl; its sort is unchecked against measurements", "r²SCAN": -1.17, "HSE06": -1.12, "PBEsol": -1.27}, {"member": "SiHCl3", "note": "2p3/2 of Si in Cl3Si, bonded to 3 Cl, and to O of the surface; counted from free SiHCl3's Si bonded to H and 3 Cl; its sort is unchecked against measurements", "r²SCAN": -1.24, "HSE06": -1.2, "PBEsol": -1.33}], "agreement": {"margin": 0.1, "all methods": {"on_each_member's_sign": {"agree": 2, "disagree": 0}, "on_each_pair's_order": {"agree": 0, "disagree": 0, "too_close_to_tell": 1}}, "HSE06 against r²SCAN": {"on_each_member's_sign": {"agree": 2, "disagree": 0}, "on_each_pair's_order": {"agree": 0, "disagree": 0, "too_close_to_tell": 1}, "mean_difference": 0.045, "mean_absolute_difference_as_percent_of_the_mean_size": 3.7, "mean_absolute_difference_in_changes_between_members_as_percent_of_their_mean_size": null}, "PBEsol against r²SCAN": {"on_each_member's_sign": {"agree": 2, "disagree": 0}, "on_each_pair's_order": {"agree": 0, "disagree": 0, "too_close_to_tell": 1}, "mean_difference": -0.095, "mean_absolute_difference_as_percent_of_the_mean_size": 7.9, "mean_absolute_difference_in_changes_between_members_as_percent_of_their_mean_size": null}}}, {"quantity": "Cl 2p3/2 binding energy from the clean face's vacuum level, in eV", "methods_and_checks": ["Plane-wave PAW DFT in VASP 6.6.1, as the difference of total energies with and without a core hole, corrected on a surface for the hole's periodic images. Each functional takes the same structure, which r²SCAN+rVV10 in our DFT code relaxed, mostly from a learned potential's proposal. Each element's binding energies are tied to one measured line, so the functionals' agreement on their size shows little, and it's their changes between members that test them. The runs have a frozen core, and on our test molecules r²SCAN's 2p shifts of Al, Si, P and S were on average 6 to 7% larger than all-electron PySCF's, by up to 0.6 eV, and some metals' were off by as large a share or more. A small shift whose initial- and final-state parts nearly cancel can be off by a larger one. A member with unlike atoms of an element gives the sort that its note names. Unless the quantity names an element, that atom can be of another element from one member to the next, as the one that binds comes first. Outside metals each face has its own zero, its vacuum level, so a change of binding energy between faces includes that of their potentials, and spectra wouldn't show it as it stands. Members can differ in their site and coverage, and their own records have the known errors."], "members": [{"member": "SiH2Cl2", "note": "2p3/2 of Cl in Cl2HSi, bonded to Si; its sort is unchecked against measurements", "r²SCAN": 204.91, "HSE06": 204.93, "PBEsol": 204.86}, {"member": "SiHCl3", "note": "2p3/2 of Cl in Cl3Si, bonded to Si; its sort is unchecked against measurements", "r²SCAN": 205.05, "HSE06": 205.08, "PBEsol": 204.99}], "agreement": {"margin": 0.1, "all methods": {"on_each_member's_sign": {"agree": 2, "disagree": 0}, "on_each_pair's_order": {"agree": 1, "disagree": 0}}, "HSE06 against r²SCAN": {"on_each_member's_sign": {"agree": 2, "disagree": 0}, "on_each_pair's_order": {"agree": 1, "disagree": 0}, "mean_difference": 0.025, "mean_absolute_difference_as_percent_of_the_mean_size": 0.0, "mean_absolute_difference_in_changes_between_members_as_percent_of_their_mean_size": 7.1}, "PBEsol against r²SCAN": {"on_each_member's_sign": {"agree": 2, "disagree": 0}, "on_each_pair's_order": {"agree": 1, "disagree": 0}, "mean_difference": -0.055, "mean_absolute_difference_as_percent_of_the_mean_size": 0.0, "mean_absolute_difference_in_changes_between_members_as_percent_of_their_mean_size": 7.1}}}, {"quantity": "shift from the substrate's own line, of a surface atom that the species has changed, in eV", "methods_and_checks": ["Plane-wave PAW DFT in VASP 6.6.1, as the difference of total energies with and without a core hole, corrected on a surface for the hole's periodic images. Each functional takes the same structure, which r²SCAN+rVV10 in our DFT code relaxed, mostly from a learned potential's proposal. Each element's binding energies are tied to one measured line, so the functionals' agreement on their size shows little, and it's their changes between members that test them. The runs have a frozen core, and on our test molecules r²SCAN's 2p shifts of Al, Si, P and S were on average 6 to 7% larger than all-electron PySCF's, by up to 0.6 eV, and some metals' were off by as large a share or more. A small shift whose initial- and final-state parts nearly cancel can be off by a larger one. A member with unlike atoms of an element gives the sort that its note names. Unless the quantity names an element, that atom can be of another element from one member to the next, as the one that binds comes first. Outside metals each face has its own zero, its vacuum level, so a change of binding energy between faces includes that of their potentials, and spectra wouldn't show it as it stands. Members can differ in their site and coverage, and their own records have the known errors."], "members": [{"member": "SiH2Cl2", "note": "3d5/2 of surface Ge bonded to H and 3 Ge; its sort is unchecked against measurements", "r²SCAN": 0.13, "HSE06": 0.12, "PBEsol": 0.1}, {"member": "SiHCl3", "note": "3d5/2 of surface Ge bonded to H and 3 Ge; its sort is unchecked against measurements", "r²SCAN": 0.13, "HSE06": 0.12, "PBEsol": 0.1}], "agreement": {"margin": 0.1, "all methods": {"on_each_member's_sign": {"agree": 0, "disagree": 0, "too_close_to_tell": 2}, "on_each_pair's_order": {"agree": 0, "disagree": 0, "too_close_to_tell": 1}}, "HSE06 against r²SCAN": {"on_each_member's_sign": {"agree": 2, "disagree": 0}, "on_each_pair's_order": {"agree": 0, "disagree": 0, "too_close_to_tell": 1}, "mean_difference": -0.01, "mean_absolute_difference_as_percent_of_the_mean_size": 7.7, "mean_absolute_difference_in_changes_between_members_as_percent_of_their_mean_size": null}, "PBEsol against r²SCAN": {"on_each_member's_sign": {"agree": 0, "disagree": 0, "too_close_to_tell": 2}, "on_each_pair's_order": {"agree": 0, "disagree": 0, "too_close_to_tell": 1}, "mean_difference": -0.03, "mean_absolute_difference_as_percent_of_the_mean_size": 23.1, "mean_absolute_difference_in_changes_between_members_as_percent_of_their_mean_size": null}}}]}